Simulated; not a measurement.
{"formula": "NpOCl2", "space_group": "Immm", "property": "band gap", "method": {"name": "HSE06, without phonons or spin–orbit coupling", "program": "dft", "known_error": "We have no test on such magnets, and in our tests on four magnetic dioxides of actinides HSE06 missed the measured gap by 0.3 eV on average."}, "notes": ["Whether the gap is direct is judged in the zone of the magnetic cell, which is twice as large as the crystal's primitive cell and folds its bands.", "Spin–orbit coupling, which is left out, splits a partly filled f shell, and may change this gap markedly.", "The remaining notes are on the crystal's structure and ground state.", "A partly filled 5f shell has several states in r²SCAN, and a calculation can end in one that is up to 0.1 eV per atom above the lowest, with another gap and another ranking of the magnetic orders. An order of the 5f electrons can distort a crystal far more here than it really does: in our tests it strained a cubic one by 3.5%.", "The ground state's moments on neptunium are the spins alone, without the orbital moments that spin–orbit coupling brings. The real moments on neptunium, and their order, may be quite different, or they may vanish.", "r²SCAN puts the filled 5f levels of neptunium too high and the empty ones too low, so the real gap may be much wider than r²SCAN's, as it was by 1.5 to 2 eV in our tests of three dioxides.", "r²SCAN+rVV10 can choose the wrong magnetic order, or give one to a crystal that really has none."], "caution": "The crystal's structure or ground state is in some doubt; see the notes after the results.", "structure": {"cell": {"a": 4.12, "b": 4.237, "c": 10.906}, "sites": [["Np", "2a", 0, 0, 0], ["O", "2b", 0, 0.5, 0.5], ["Cl", "4j", 0.5, 0, 0.3408]], "relaxed_in": "r²SCAN+rVV10", "starting_structure": "a calculated one from the Open Quantum Materials Database"}, "values": {"band_gap_eV": 3.48, "gap_type": "indirect", "least_direct_gap_eV": 3.6, "band_gap_with_spin_orbit_eV": null}, "ground_state": {"method": "r²SCAN+rVV10", "program": "dft", "energy_above_hull_meV_per_atom": 70, "band_gap_eV": 1.42, "band_gap_with_spin_orbit_eV": 1.23, "magnetic_order": "antiferromagnetic", "kind_of_order_is_decided_in_this_method": false}, "notes_on_the_results": {"notes": ["HSE06 with spin–orbit coupling isn't set up here for magnets. The change that the coupling makes in r²SCAN+rVV10 would leave a gap of 3.29 eV, but what it does to this partly filled shell there needn't hold in HSE06.", "The remaining notes are on the crystal's structure and ground state.", "The crystal's relaxation began in space group C2/m with 4 atoms in the primitive cell, and ended within 0.03 Å of the higher symmetry of space group Immm.", "The crystal lies 70 meV per atom above another structure of this formula, one built by analogy with a form of PaOCl₂, in space group Pbam.", "Its orders lie further apart than couplings of spins could put them, mostly by their fillings of the 5f orbitals, so the order is in doubt."]}, "run_times": {"this_property": ["HSE06 single point with band energies, 2 runs (8 atoms, 48 k-points, bands at 3 k-points, spin-polarised): 2.8 to 18 min each on 16 vCPUs (AMD EPYC).", "PBEsol+U single point, 3 runs (8 atoms, 18 k-points, spin-polarised): 7 s to 2.0 min each on 4 vCPUs (AMD EPYC), summing to 2.2 min.", "PBEsol+U search for the lowest filling of the orbitals (8 atoms, 18 k-points, spin-polarised, light settings): 80 s on 4 vCPUs (AMD EPYC).", "Together these used 5.8 vCPU-hours."]}}